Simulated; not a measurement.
{"reaction": "In(SiH3)Cl2 → In(SiH3)Cl + Cl", "what": "Loss of Cl from dichloro(silyl)indium as a radical, in the gas", "ligands": {"SiH3": "silyl"}, "about": "Each species is calculated as one uncharged molecule in vacuum, in its lowest form found, whatever its form in a real solid, liquid or vapour. Molecules are chosen to fill series, and some have never been made.", "series": ["Loss of Cl from M(SiH3)Cl2 as a radical, in the gas", "Loss of X from In(SiH3)X2 as a radical, in the gas", "Loss of Cl from InCl2Z as a radical, in the gas"], "method": {"program": "The DFT code, in Gaussian basis sets, with all electrons and scalar relativity (X2C).", "structures": "Shapes, conformers and spins were searched with the learned potential OrbMol-v2. The lowest few of each spin were then relaxed in PBE0-D3(BJ), which also gave the harmonic vibrations. That used x2c-TZVPPall on C and H, and the energies' basis on other atoms.", "energies": "Single points on those structures, each with a search for lower electronic states, in x2c-TZVPPall (quadruple zeta from K on) with added diffuse functions, and with no counterpoise correction. Open shells are unrestricted, and so is a singlet where that lowers it. Each species has the spin that is lowest in ωB97M-V, which is the main method. ωB97M(2) is a double hybrid.", "CCSD(T)": "On restricted Hartree–Fock orbitals, in x2c-TZVPPall, plus MP2's change on going to x2c-QZVPPall with added diffuse functions. Hf to Hg instead have cc-pwCVTZ-PP and cc-pwCVQZ-PP, with core potentials. The valence is correlated, with any shells just under it, and the rest is frozen. It isn't extrapolated to a complete basis.", "thermal_terms": "An ideal gas at 1 bar, of rigid rotors with PBE0-D3(BJ)'s unscaled harmonic vibrations. The entropy of modes under about 100 cm⁻¹ is damped by Grimme's formula. Only one conformer counts, so entropies and free energies of floppy molecules are rough. All the methods share these terms, and the spin–orbit shift.", "charges_and_bond_orders": "Intrinsic charges and spin populations come from the DFT code's own form of intrinsic atomic orbitals, and bond orders are Wiberg–Mayer indices in similar orbitals.", "spin_orbit_coupling": "Its shift is that of self-consistent two-component PBE0, in a triple-zeta basis with spin–orbit core potentials on heavy atoms. A light degenerate radical has its first-order lowering instead, and a free F, Cl or Br atom has its hydride's shift plus that lowering (an atom's from the DFT code's built-in PBE atom)."}, "check_against_measurements": "This reaction counts as unchecked, as the check had too few cases like it. On 36 measured main-group bond enthalpies (nearly all to H, halogens or alkyls, and none of them to Ga or In), ωB97M-V is off by a mean of 10 kJ/mol (3.1%), and passes the marks that were set beforehand.", "check_of_the_search": "Of 139 random reactions that were searched again, with 2.5 times the effort and other random starts, 0 of 263 species and 2 of 32 saddles came out over 4 kJ/mol lower. The largest fall in a barrier was 41 kJ/mol (13%). The reaction enthalpies moved by a mean of 0.1 kJ/mol (0.04%). That leaves out 1 whose repeat hadn't ended.", "products_less_reactants": {"enthalpy_at_298_K_kJ_per_mol": {"ωB97M-V": 386.5, "PBE0-D3(BJ)": 375.9, "r²SCAN-D4": 377.0, "ωB97M(2)": 384.5, "CCSD(T)": 375.6}, "agreement": "The 5 values agree on its sign. They span 11 kJ/mol, or 3% of ωB97M-V's.", "its_parts_kJ_per_mol": {"ωB97M-V electronic energy": 393.6, "spin–orbit shift": -3.7, "PBE0-D3(BJ) zero-point energy": -5.6, "heating to 298 K": 2.2}, "PBE0-D3(BJ)_entropy_at_298_K_J_per_mol_K": 138, "ωB97M-V_Gibbs_energy_at_1_bar_kJ_per_mol": {"298 K": 345, "500 K": 316, "700 K": 287}, "D3(BJ)_dispersion's_part_of_PBE0's_value_kJ_per_mol": 4.1}, "the_broken_bond_in_PBE0-D3(BJ)": {"ligand": "Cl", "distances_Å": {"In–Cl": 2.328}, "bond_order": 0.9, "relaxed_force_constant_N_per_m": 201, "ligand's_intrinsic_charge_e": -0.38, "ligand's_Bader_charge_e": -0.6, "electronic_energy_to_part_the_unrelaxed_fragments_kJ_per_mol": 390, "their_relaxation_afterwards_kJ_per_mol": {"the rest": -9, "the ligand": 0}}, "ceilings_on_the_rate": {"method": "A rough ceiling, as no path was searched: the equilibrium constant, times the rate at which the two products would rejoin if every collision of hard spheres 5 Å across did so, and at most kT/h. A barrier to rejoining, a change of spin or the need to line up makes the real rate lower, perhaps by powers of ten. It's the forward rate alone, in the high-pressure limit, so a small molecule at a reactor's pressure can be far slower, and a surface far faster. The rates aren't checked against measurements, and an error of 10 kJ/mol changes one 8-fold at 300 °C. The methods share their entropies, whose error can be tenfold too, and isn't in the spread.", "200 °C": {"log10_of_the_rate_per_s": {"ωB97M-V": -25.5, "PBE0-D3(BJ)": -24.3, "r²SCAN-D4": -24.5, "ωB97M(2)": -25.3, "CCSD(T)": -24.3}, "spread_across_methods_in_powers_of_ten": 1.2, "in_ωB97M-V": {"set_by": "the products' parting", "ΔH_kJ_per_mol": 387, "log10_of_the_prefactor_of_exp(−ΔH/RT)_per_s": 17.2}}, "300 °C": {"log10_of_the_rate_per_s": {"ωB97M-V": -18.1, "PBE0-D3(BJ)": -17.1, "r²SCAN-D4": -17.2, "ωB97M(2)": -17.9, "CCSD(T)": -17.1}, "spread_across_methods_in_powers_of_ten": 1.0, "in_ωB97M-V": {"set_by": "the products' parting", "ΔH_kJ_per_mol": 387, "log10_of_the_prefactor_of_exp(−ΔH/RT)_per_s": 17.2}}, "400 °C": {"log10_of_the_rate_per_s": {"ωB97M-V": -12.8, "PBE0-D3(BJ)": -12.0, "r²SCAN-D4": -12.1, "ωB97M(2)": -12.7, "CCSD(T)": -12.0}, "spread_across_methods_in_powers_of_ten": 0.8, "in_ωB97M-V": {"set_by": "the products' parting", "ΔH_kJ_per_mol": 387, "log10_of_the_prefactor_of_exp(−ΔH/RT)_per_s": 17.2}}}, "species": [{"species": "In(SiH3)Cl2", "name": "dichloro(silyl)indium", "formula": "H3Cl2InSi", "spin": "singlet", "starts_relaxed": {"by the learned potential": 24, "by DFT, until clearly higher": 3}, "in_PBE0-D3(BJ)": {"bonds_to_the_centre": [{"ligand": "SiH3", "count": 1, "distances_Å": {"In–Si": 2.555}, "bond_order": 0.92, "relaxed_force_constant_N_per_m": 126, "ligand's_intrinsic_charge_e": -0.01}, {"ligand": "Cl", "count": 2, "distances_Å": {"In–Cl": 2.328}, "bond_order": 0.9, "relaxed_force_constant_N_per_m": 201, "ligand's_intrinsic_charge_e": -0.38}], "angles_degrees": {"Cl–In–Cl": [110], "Cl–In–Si": [124, 125]}, "centre's_charge_e": {"intrinsic": 0.78, "Bader": 1.13}, "dipole_moment_D": 3.86, "highest_filled_level_eV": -8.31, "orbital_gap_eV": 6.12, "zero_point_energy_kJ_per_mol": 69.5, "entropy_at_298_K_J_per_mol_K": 379, "strongest_harmonic_infrared_bands_[cm⁻¹,km/mol]": [[364, 128], [830, 330], [933, 74], [2222, 44], [2246, 102]], "atoms_Å": "In 0.000 0.000 0.000; Si -1.635 0.696 1.836; H -0.842 1.029 3.044; H -2.400 1.880 1.380; H -2.544 -0.439 2.119; Cl 0.700 1.352 -1.761; Cl 1.017 -2.091 -0.129"}}, {"species": "In(SiH3)Cl", "name": "chloro(silyl)indium", "formula": "H3ClInSi", "spin": "doublet", "⟨S²⟩_in_ωB97M-V": 0.757, "starts_relaxed": {"by the learned potential": 24, "by DFT, until clearly higher": 4}, "in_PBE0-D3(BJ)": {"bonds_to_the_centre": [{"ligand": "SiH3", "count": 1, "distances_Å": {"In–Si": 2.68}, "bond_order": 0.89, "relaxed_force_constant_N_per_m": 71, "ligand's_intrinsic_charge_e": -0.03}, {"ligand": "Cl", "count": 1, "distances_Å": {"In–Cl": 2.381}, "bond_order": 0.92, "relaxed_force_constant_N_per_m": 164, "ligand's_intrinsic_charge_e": -0.42}], "angles_degrees": {"Cl–In–Si": [111]}, "centre's_charge_e": {"intrinsic": 0.45, "Bader": 0.68}, "centre's_intrinsic_spin_population": 0.61, "dipole_moment_D": 3.21, "highest_filled_level_eV": -5.92, "orbital_gap_eV": 2.52, "zero_point_energy_kJ_per_mol": 63.8, "entropy_at_298_K_J_per_mol_K": 351, "strongest_harmonic_infrared_bands_[cm⁻¹,km/mol]": [[324, 87], [800, 360], [933, 38], [2197, 53], [2226, 133]], "atoms_Å": "In 0.000 0.000 0.000; Si -1.006 0.376 -2.455; H -1.297 1.819 -2.650; H -0.006 -0.074 -3.459; H -2.259 -0.413 -2.588; Cl 0.383 -2.314 0.410"}}, {"species": "Cl", "name": "chlorine atom", "formula": "Cl", "smiles": "[Cl]", "spin": "doublet", "⟨S²⟩_in_ωB97M-V": 0.752}], "run_times": ["search over shapes, conformers and spins, with the learned potential OrbMol-v2, 2 runs (6 to 7 atoms): 25 to 28 s each on 4 vCPUs (AMD EPYC).", "PBE0-D3(BJ) relaxations and vibrations, in the DFT code, 3 runs (1 to 7 atoms): 5 to 304 s each on 4 vCPUs (AMD EPYC, Intel Xeon).", "single points in four functionals, with PBE0's charges and bond orders, in the DFT code, 3 runs (1 to 7 atoms): 7 to 92 s each on 4 vCPUs (AMD EPYC, Intel Xeon).", "PBE0 single points without and with spin–orbit coupling, in the DFT code, 3 runs (2 to 7 atoms): 3 to 30 s each on 4 vCPUs (AMD EPYC).", "CCSD(T) in a triple-zeta basis, and MP2 in a quadruple-zeta one, in the DFT code, 2 runs (6 to 7 atoms): 33 to 48 s each on 8 vCPUs (AMD EPYC).", "CCSD(T) in a triple-zeta basis, and MP2 in a quadruple-zeta one, in the DFT code (1 atoms): 4 s on 4 vCPUs (AMD EPYC).", "PBE0-D3(BJ) single points of the two unrelaxed fragments, in the DFT code (6 atoms): 11 s on 4 vCPUs (AMD EPYC)."]}